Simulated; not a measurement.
{"formula": "Ag6PdBr12", "space_group": "R-3", "property": "band gap", "method": {"name": "HSE06, without phonons or spin–orbit coupling", "program": "dft", "known_error": "In our tests HSE06 closed several narrow gaps, of up to 0.3 eV, and an optical one of 0.75 eV. A zero can also be false where the real crystal has a lower symmetry."}, "notes": ["The calculation keeps the crystal's symmetry, so it could miss a gap that needs orbitals or charges to order, or atoms to pair."], "caution": "The crystal's structure or ground state is in some doubt; see the notes after the results.", "structure": {"cell": {"a": 11.816, "c": 12.35}, "sites": [["Ag", "18f", 0.0279, 0.2611, 0.6541], ["Pd", "3a", 0, 0, 0], ["Br", "18f", 0.0113, 0.1988, 0.384], ["Br", "18f", 0.0068, 0.1759, 0.8816]], "relaxed_in": "r²SCAN+rVV10", "starting_structure": "a calculated one from the Alexandria database"}, "values": {"band_gap_eV": 0.0}, "ground_state": {"method": "r²SCAN+rVV10", "program": "dft", "energy_above_hull_meV_per_atom": 27, "band_gap_eV": 0.0, "magnetic_order": "none"}, "notes_on_the_results": {"notes": ["The bands touch, cross or nearly do, so any gap is under 0.05 eV.", "The band edges aren't followed once the gap has closed, so how far the bands overlap or have crossed is unknown.", "The remaining notes are on the crystal's structure and ground state.", "The crystal's relaxation moved far from the starting structure.", "The crystal's strongest bonds, judged by their lengths, formed layers before its relaxation, and now form a three-dimensional network.", "The ground state's Fermi level lies about 0.1 eV below a gap of about 0.3 eV, with 2 holes between them for every 19 atoms.", "By the formula's charges, there are holes on its Ag or its anions, which r²SCAN+rVV10 may spread too far. So the real crystal may have moments or a gap, as most other salts with such holes do in our calculations."]}, "run_times": {"this_property": ["HSE06 single point with band energies (19 atoms, 54 k-points, bands at 5 k-points): 76 s on 32 vCPUs (Intel Xeon).", "HSE06 single point (19 atoms, 54 k-points): 32 s on 32 vCPUs (Intel Xeon).", "Together these used 58 vCPU-minutes."]}}